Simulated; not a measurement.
{"formula": "ScNi2", "space_group": "Fd-3m", "property": "relaxed structure and ground state", "method": {"name": "optB86b-vdW", "program": "VASP 6.6.1", "in_general": "The crystal is relaxed with density functional theory in VASP, a plane-wave PAW code, using optB86b-vdW, a nonlocal van der Waals functional, with spin. DFT starts from a learned potential's guess (PET-MAD or PET-OMat) where that lies near the starting structure, and from the starting structure too where the guess goes far. A few collinear magnetic orders are tried wherever a moment survives, and the relaxation keeps the starting symmetry unless such an order lowers it. All this is at 0 K, for perfectly ordered crystals, without zero-point energy, spin–orbit coupling or a Hubbard U. VASP gives the energies, forces and stresses, and our own optimiser moves the atoms and the cell, with the stress corrected for the finite cutoff."}, "values": {"volume_Å3_per_atom": 13.42, "density_g_per_cm3": 6.7, "formation_energy_eV_per_atom": -0.551, "band_gap_eV": 0.0, "magnetic_order": "none"}, "structure": {"origin_choice": 2, "cell": {"a": 6.854}, "sites": [["Sc", "8a", 0.125, 0.125, 0.125], ["Ni", "16d", 0.5, 0.5, 0.5]], "relaxed_in": "optB86b-vdW", "starting_structure": "a measured one from the Crystallography Open Database", "before_relaxation": {"space_group": "Fd-3m", "origin_choice": 2, "cell": {"a": 6.906}, "sites": [["Sc", "8a", 0.125, 0.125, 0.125], ["Ni", "16d", 0.5, 0.5, 0.5]]}}, "measured": ["Measured at an unlisted temperature: a = 6.906 Å (Izvestiya Akademii Nauk SSSR, Metally, page 203, 1984; COD 1522484). The relaxed volume is 2.2% smaller."], "notes_on_the_results": {"notes": ["Relaxed ScNi₂: space group Fd-3m, 6 atoms in the primitive cell, 13.42 Å³ per atom, 6.70 g/cm³", "Neighbours: Sc has 12 Ni at 2.84 Å and 4 Sc at 2.97 Å. Ni has 6 Ni at 2.42 Å and 6 Sc at 2.84 Å [icosahedron].", "Formation energy: −0.551 eV per atom, from hcp Sc (space group P6_3/mmc) and ferromagnetic fcc Ni (space group Fm-3m).", "Magnetism: no moments. No lower state came from starting with parallel spins.", "Band gap (optB86b-vdW): none, so it is a metal. The density of states at the Fermi level, averaged over about 0.1 eV, is 0.67 per eV per atom."]}, "run_times": {"this_calculation": ["VASP, optB86b-vdW single point, 5 runs (6 atoms): from 45 s (7×7×7 k-mesh, light settings) to 2.5 min (7×7×7 k-mesh, spin-polarised, light settings) on 16 vCPUs, summing to 7.5 min.", "The learned potential PET-OMat, finite-difference Hessian to precondition DFT's relaxation (6 atoms): 10 s on 4 vCPUs (AMD EPYC).", "VASP, optB86b-vdW relaxation (6 atoms, 6×6×6 k-mesh, 5 steps): 6.1 min on 16 vCPUs (Intel Xeon).", "VASP, optB86b-vdW single point with band energies (6 atoms, 8×8×8 k-mesh, bands at 68 k-points): 89 s on 16 vCPUs (AMD EPYC).", "Together these used 4.0 vCPU-hours."]}}